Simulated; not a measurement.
{"step": "CH3CH(CH)CH3* → CH3CH(C)CH3* + H*", "face": "NiAl(110)", "about": "Part of a network of reactions for the thermal atomic layer deposition of NiAl on itself. The slab was cut from the crystal at rev-vdW-DF2's lattice (a = 2.881 Å), and is 6.2 Å thick, with its lowest 50% of atoms held and Al and Ni outermost. In rev-vdW-DF2 it had the lowest surface energy of 8 endings of 5 low-index faces that aren't polar, each in its smallest cell, at chemical potentials midway between those of the film's equilibria with its two neighbouring solids. In rev-vdW-DF2's tests of this slab with Cl, CO and an adatom, a finer k-mesh than the energies' moved an energy of adsorption by up to 0.02 eV (1.2%), a wider cell (where the site was the same) by 0.01 eV (1.1%), and more held layers by 0.04 eV (2.9%), where the percentages are of those energies' mean size.", "method": "Plane-wave PAW DFT in our DFT code. rev-vdW-DF2 made the structures and vibrations, from starts that learned potentials proposed, and r²SCAN+rVV10, optB88-vdW and RPBE are single points on those structures. optB88-vdW is close kin to rev-vdW-DF2, so their agreement shows little, and RPBE has no dispersion, so it binds large fragments too weakly. A star marks what is adsorbed. Each fragment is alone in its cell on a clean face, where a film that grows is crowded and rough. Energies are electronic, with no zero-point energy unless they say so. The slab is Al32Ni32, with its lowest 32 atoms held, in a cell of 0.94 nm² by 25 Å, with a dipole correction. Its k-mesh is 2×2 shifted for structures and 3×3 for energies, which are extrapolated from a Gaussian smearing of 0.2 eV. Each energy had a search for lower electronic states. rev-vdW-DF2's also tested for a magnet, and the other methods have spin only where it found one. Wavenumbers are with the slab held still, so by the reduced mass the stretch of a bond to one of its atoms is too low, by up to about half where that atom is much the lighter. Reactants and products are each at their lowest found, and apart, from runs that aren't among those timed here. Atoms count as bonded within 1.22 times the sum of their covalent radii plus 0.1 Å, and hollows of different stacking aren't told apart.", "search": "The learned potential PET-MAD began 18 scans and 40 guesses with the bonds half made, and refined the lowest, which it also tried at 24 other places. Another learned potential climbed from 32 copies of the lowest tops. DFT tried 4 of the lowest paths, and a lower one may exist. Moves between sites and conformers are taken to be faster than the step. One calculator jumped between all these structures, which is the likely cause of any warning on its trajectory's energy.", "known_errors": ["Against 15 barriers of small molecules on Ru, Rh, Ir and NiAl, derived from measurements (three are those of functionals that match molecular beams, one of them RPBE), the mean absolute error was 0.41 eV (46% of the mean size) in rev-vdW-DF2, 0.50 (55%) in r²SCAN+rVV10, 0.35 (39%) in optB88-vdW and 0.16 (18%) in RPBE. On average rev-vdW-DF2 put the 7 from the gas 0.56 eV (77%) too low, the 5 splittings on the surface 0.29 eV (31%) too low and the 3 recombinations 0.28 eV (22%) too high. In rev-vdW-DF2, 29 differences between them of over 0.2 eV (0.87 on average) were 58% off, and 86% had the right sign. So rev-vdW-DF2 missed our pass mark (0.2 eV and 25%, with differences under 50% off and 85% right in sign). RPBE met it. Trends between faces are barely tested. No measured case had a halogen, a precursor or a large ligand, or was on Mo or a silicide.", "A random 162 steps were searched again on PET-MAD alone, about three times as hard and from another seed. In rev-vdW-DF2 its top was over 0.1 eV lower (about 14% of a typical barrier) in 24, and that much higher in 11. Only 10 of the lower ones were converged saddles that lead to the products, and those were at most 0.5 eV lower.", "As a test of the program alone, VASP made r²SCAN+rVV10 single points on the same structures for 1099 steps of smaller fragments without spin. Its barriers differed from our DFT code's by a mean 0.004 eV (0.6% of their mean size), and by at most 0.03."], "outcome": "The top is a saddle that was converged on DFT's forces, with a negative curvature along its mode. DFT relaxations from its two sides gave the structures before and after it. Those could stop at 0.05 eV/Å, so either may be a shelf and no true minimum.", "top_above_the_reactants_eV": {"rev-vdW-DF2": 0.32, "r²SCAN+rVV10": 0.3, "optB88-vdW": 0.38, "RPBE": 0.4, "range": "0.10 eV, 29% of their mean size (0.08 eV without RPBE)"}, "reaction_energy_eV": {"rev-vdW-DF2": -0.33, "r²SCAN+rVV10": -0.41, "optB88-vdW": -0.29, "RPBE": -0.24, "range": "0.17 eV, 54% of their mean size (0.12 eV without RPBE)", "signs": "agree"}, "rates": {"about": "By transition-state theory, at kT/h over the highest in free energy of the top and the two sides, with no tunnelling, diffusion or count of equivalent paths. Where two fragments meet, a constant is per site, and is to be multiplied by both coverages. The adsorbate's atoms vibrate harmonically on a rigid slab, with imaginary modes and those under 50 cm⁻¹ raised to that, which understates the entropy of what is loosely bound.", "°C": [200, 300, 400], "forward": {"rev-vdW-DF2_zero_point_change_to_the_top_eV": -0.12, "rev-vdW-DF2_prefactor_over_the_top_at_300_°C_per_s": "8.5e+12", "log10_rate_constant_per_s": {"rev-vdW-DF2": [10.7, 11.2, 11.5], "r²SCAN+rVV10": [10.9, 11.4, 11.7], "optB88-vdW": [10.1, 10.7, 11.1], "RPBE": [9.8, 10.4, 10.9], "range": [1.1, 1.0, 0.8], "range_without_RPBE": [0.8, 0.7, 0.6]}}, "backward": {"rev-vdW-DF2_zero_point_change_to_the_top_eV": -0.01, "rev-vdW-DF2_prefactor_over_the_top_at_300_°C_per_s": "1.4e+13", "log10_rate_constant_per_s": {"rev-vdW-DF2": [6.2, 7.5, 8.4], "r²SCAN+rVV10": [5.6, 7.0, 8.0], "optB88-vdW": [6.1, 7.4, 8.3], "RPBE": [6.4, 7.6, 8.5], "range": [0.8, 0.6, 0.5], "range_without_RPBE": [0.6, 0.5, 0.4]}}}, "in_rev-vdW-DF2": {"apart": {"CH3CH(CH)CH3*": "C to 1 Al and 2 Ni; H to 1 Ni", "CH3CH(C)CH3*": "C to 2 Al and 2 Ni", "H*": "H to 1 Al and 2 Ni"}, "along_the_path": {"before": {"eV_against_the_top_on_the_structures_mesh": -0.2, "parting_C1–H2_Å": 1.18, "bonded": "C to 2 Al and 2 Ni; H to 1 Ni"}, "top": {"eV_against_the_top_on_the_structures_mesh": 0.0, "parting_C1–H2_Å": 1.59, "bonded": "C to 2 Al and 2 Ni; H to 1 Ni"}, "after": {"eV_against_the_top_on_the_structures_mesh": -0.66, "parting_C1–H2_Å": 3.07, "bonded": "C to 2 Al and 2 Ni; H to 2 Ni"}}, "at_the_top": {"bonds_to_the_slab_Å": {"C1–Ni(s)": [1.98, 2.0], "C1–Al(s)": [2.21, 2.21], "H2–Ni(s)": [1.48]}, "own_bonds_Å": {"C1–C3": 1.55, "C3–C5": 1.53, "C3–C9": 1.53}, "bader_charge_e": -1.16, "bader_charges_e": {"C1": -1.18, "C3": 0.08, "C5": 0.01, "C9": 0.01}, "work_function_eV": {"clean": 4.89, "with_it": 4.36}, "d_band_centre_of_the_bonded_atoms_when_clean_eV": -1.53, "largest_move_of_a_slab_atom_Å": 0.28, "wavenumbers_cm-1": "721i 59 76 105 182 223 245 277 283 387 413 450 599 804 896 921 930 1064 1079 1136 1260 1275 1343 1362 1418 1432 1438 1446 2022 2889 2910 2913 2970 2972 2992 2998", "structure_Å": "C1 0.00 0.00 1.05; H2 -0.90 -1.26 1.45; C3 0.20 0.28 2.56; H4 0.84 1.18 2.63; C5 0.93 -0.86 3.27; H6 1.91 -1.06 2.81; H7 1.11 -0.61 4.33; H8 0.34 -1.79 3.23; C9 -1.12 0.59 3.28; H10 -0.94 0.84 4.33; H11 -1.64 1.45 2.82; H12 -1.80 -0.27 3.23; Al(s) -1.58 1.16 0.03; Al(s) 1.62 -1.10 0.03; Ni(s) 0.96 1.36 -0.06; Ni(s) -0.96 -1.36 -0.02"}}, "run_times": ["a search for a fragment's poses with the learned potential PET-MAD (76 atoms): 411 s on 16 vCPUs (AMD EPYC).", "a search for a step's saddles with the learned potential PET-MAD (76 atoms): 488 s on 16 vCPUs (AMD EPYC).", "rev-vdW-DF2 search for a saddle and its ends in our DFT code, with the learned potential PET-MAD choosing the steps, 2 runs (76 atoms): 413 to 615 s each on 16 vCPUs (AMD EPYC).", "rev-vdW-DF2 relaxation of a slab in our DFT code (64 atoms): 23 s on 16 vCPUs (AMD EPYC).", "rev-vdW-DF2 single point on a slab in our DFT code, with a search for lower electronic states, 3 runs (64 to 76 atoms): 12 to 272 s each on 16 vCPUs (AMD EPYC).", "r²SCAN+rVV10 single point on a slab in our DFT code, with a search for lower electronic states, 2 runs (64 to 76 atoms): 68 to 178 s each on 16 vCPUs (AMD EPYC).", "optB88-vdW single point on a slab in our DFT code, with a search for lower electronic states, 2 runs (64 to 76 atoms): 25 to 45 s each on 16 vCPUs (AMD EPYC).", "RPBE single point on a slab in our DFT code, with a search for lower electronic states, 2 runs (64 to 76 atoms): 17 to 36 s each on 16 vCPUs (AMD EPYC).", "searches for saddles and their ends with a learned potential, and not DFT (76 atoms): 10 s on one shared H100.", "rev-vdW-DF2 force constants of an adsorbate by finite differences in our DFT code, 2 runs (76 atoms): 430 to 537 s each on 16 vCPUs (AMD EPYC)."]}